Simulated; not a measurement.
{"film": "amorphous In–Ga–Zn oxide (In:Ga:Zn = 1:1:2)", "defect": "an oxygen vacancy", "series": "Oxygen vacancies in amorphous In–Ga–Zn oxide (In:Ga:Zn = 1:1:2), from site to site", "method": "Plane-wave PAW DFT in our DFT code, at the one k-point (¼, ¼, ¼) and at the film's own fixed lattice. r²SCAN found the structures, with the middle of a smooth cutoff at 330 eV in the searches and then at 540 eV. HSE06, DD-PBE0 and HISS are single points at those structures, at 510 eV. DD-PBE0 has 1/ε∞ = 0.28 of exact exchange, by the film's calculated ε∞, and HISS is a double range-separated hybrid. An even number of electrons was relaxed without spin, and then tested for a lower magnetic state in r²SCAN, but in the hybrids only at saddles with a narrow gap. \"HSE06, relaxed\" is no single point, but has each structure converged again in HSE06. At each charge DFT relaxed starting structures about the site, and for a full shell that stayed there a learned potential proposed more. The lowest form at the site was taken, which needn't be the lowest in the cell. Where hops were searched, it then settled, step by step, into any lower minimum that it reaches with its electrons kept, either over less than 0.2 eV or, if that minimum is no hop away, by a way no higher than its lowest hop. Values are for the settled form unless they say otherwise. A vacancy lies at that O site of the perfect film which is left over when all O are matched to those by the least movement, so it can move while trapped electrons stay on some of the same metals. An ionised one often settles at another site, and its main level then includes that move. Annealing, which wasn't done, would let an ionised one find lower sites and the glass close up further about it, and so raise its levels. A formation energy has the Fermi level at the conduction edge, counts O from ½O₂ and H from ½H₂ at rest, and has Kumagai and Oba's correction for a charge's images. A level (q/q′) is the Fermi level at which those charges tie. Levels are counted from the same method's conduction edge in the perfect cell, with its atoms at rest, so a negative one is in the gap and a positive one in the band. That edge is at Γ, from a 2×2×2 mesh. Electrons that spread over more than a quarter of the atoms are the band's, and give no value. Atoms' shares and charges, lengths and harmonic wavenumbers are r²SCAN's. A free energy adds the ideal gas and three modes for each atom that comes or goes, and no other change in the film's vibrations or edges. To see whether the glass itself had relaxed, each full shell's form was undone, with any missing O put back in the best of up to 25 holes. A form one hop away wasn't, and may include such a gain. It's the end of one of the lowest few hops, and others may end lower. In, Ga and Zn count as bonded to O within 2.65, 2.35 and 2.5 Å, and to H within 2.45, 2.2 and 2.25. A bond to O is broken or made if it passes that by 0.15 Å on both sides. Coordinates are in Å from the O, the vacant site, the H or the middle of two H.", "film's_making": "The film is modelled by 8 cubic, periodic and stoichiometric cells of 162 atoms, with no surface and no hydrogen of their own. A learned potential cooled each from a melt, at 30 K/ps from 1,900 to 700 K, at no pressure. Most compositions were cooled more slowly, but those like this one then tend to crystallise. r²SCAN relaxed the cells to zero pressure, though a cube keeps a shear stress of about 1 GPa, and aged them: it put a vacancy (neutral, and +2) or a proton at each O, or a hydride beside each metal atom, relaxed, undid that and relaxed again, and kept any form that was over 0.04 eV lower with no O–O or metal–metal bond. A wider search can still find lower ones. A sputtered or ALD film isn't made so, and its structure may differ.", "known_errors": "At 34 sites r²SCAN's search was repeated with twice the effort and another seed. Of their 60 forms, 49 kept their energy within 0.05 eV. Seven came out lower, by up to 0.4 eV (about 30% of r²SCAN's gap), and four higher, by up to 0.75. Forms in five compositions were relaxed again in cells eight times as large, in r²SCAN at the lower cutoff and with no new search. Some bare vacancies then gave their electrons to the band, and fell by 0.4 to 1.5 eV (30% of r²SCAN's gap or more), so the small cell can hold forms that a film wouldn't. They were all three neutral ones whose filled level lay within 0.3 eV of the conduction edge, three of 13 from there to 0.7, and seven of nine at +1 within 0.6, but none of 13 deeper forms. With electrons kept at the defect, 39 levels moved by 0.05 eV (root mean square; 4% of that gap), and 81 formation energies by 0.06, but 20 others, in which more than five atoms move over 0.5 Å, by 0.18 (15%). At the same structures, 16 r²SCAN levels differed in VASP by 0.04 eV, and 40 formation energies by 0.07 (root mean squares; 3 and 5% of the gap). From each method's conduction edge, 29 levels lay on average 0.57 eV higher in r²SCAN than in the RPA with G₀W₀'s edge, and 0.40 higher in HSE06 (19 and 14% of G₀W₀'s gap). DD-PBE0's and HISS's differed from the RPA's by 2 and 5% of it (root mean squares), though their gaps are 17% wider. Where the ionised vacancy barely stays at its site, how far it settles depends on the search. ", "lab_check": "We found no measured thermodynamic level or formation energy of this defect in an amorphous film, so those and their trends with composition are unchecked. In crystalline ZnO, each method makes the vacancy deep, with no stable +1 charge, as is observed. Its filled level's depth there was 32% (1.0 eV) less than its absorption peak's energy in HSE06, which misses our bar of 0.8 eV, and 9 to 11% less in DD-PBE0 and HISS. With no bar set, 53 neutral vacancies' filled levels in amorphous InGaZnO₄ were compared with the mean optical depths of states in two sorts of transistor, which were put down to vacancies only by comparison with DFT. On average HSE06's were 17 and 31% too shallow, DD-PBE0's 36 and 13% too deep, and HISS's within 15%. HSE06's gap of amorphous InGaZnO₄ is 21% under measured ones, and DD-PBE0's and HISS's are 8 to 9% over.", "cell": {"atoms": "In18 Ga18 Zn36 O90", "side_Å": 12.61, "film's_density_g/cm³": 5.67}, "site": "cell 3, site 122 (InGaZn2), an O that was chosen at random, apart from its cell's others", "that_O_in_the_perfect_film": {"its_metals_(and_how_many_O_each_has)": "Ga at 1.91 Å (5 O), Zn at 1.96 Å (4 O), Zn at 2.06 Å (4 O), In at 2.12 Å (5 O)", "Bader_charge_e": -1.32, "electron's_potential_energy_over_the_mean_at_O_eV": 0.27, "atoms_within_3.5_Å_xyz": "O 0.00 0.00 0.00; Ga -0.38 0.44 -1.82; Zn 1.72 0.01 0.94; Zn -0.85 1.13 1.49; In -1.44 -1.56 0.06; O -2.35 -0.14 1.32; O 0.97 1.26 2.23; O -0.87 -1.69 -1.98; O -2.37 0.46 -1.58; O -0.44 2.34 -1.63; O 2.96 -0.17 -0.48; O 1.11 0.09 -2.83; O 1.88 -2.07 1.30; Zn 2.64 -2.11 -0.80; O -0.91 -3.03 1.44"}, "cell's_gap_eV": {"r²SCAN": 1.29, "HSE06": 2.4, "DD-PBE0": 3.38, "HISS": 3.33, "HSE06, relaxed": 2.46}, "calculated_static_permittivity_in_the_correction": 11.5, "charges": [{"charge": "+2", "starting_structures": "26", "film's_change": {"furthest_move": "Zn by 1.95 Å", "move_over_0.5_Å": "5 Zn, 4 O, 1 In and 1 Ga", "bonds_broken": "1 In–O and 4 Zn–O", "bonds_made": "1 In–O, 1 Ga–O and 5 Zn–O"}, "atoms_within_3.5_Å_xyz": "Zn -0.56 1.36 0.94; O -1.85 -0.08 1.17; O -0.38 1.95 -1.06; In -1.55 -1.72 0.01; Ga -0.63 0.56 -2.34; O 1.19 1.37 1.75; O -0.87 -1.59 -1.91; O 2.86 -0.14 -0.48; O 1.00 -0.03 -2.93; Zn 2.64 1.66 0.34; O -2.54 0.54 -1.79; Zn 2.53 -2.01 -0.81; O -0.77 -3.04 1.37", "formation_energy_eV": {"r²SCAN": 2.54, "HSE06": 2.72, "DD-PBE0": 3.59, "HISS": 3.69, "HSE06, relaxed": 2.83}, "of_which_the_images'_correction_in_r²SCAN_eV": 0.51}, {"charge": "+1", "starting_structures": "5, of which 4 gave electrons to the conduction band", "trapped_electrons": {"of_the_highest_filled_level": "In with 4 O has 18% (and gains 0.35 e), Zn with 3 O has 15% (and gains 0.21 e)", "closest_of_those_metals": "In–Zn at 3.07 Å, against 3.63 in the perfect film"}, "film's_change": {"furthest_move": "Zn by 1.43 Å", "move_over_0.5_Å": "6 Zn, 5 O and 1 Ga", "bonds_broken": "6 Zn–O", "bonds_made": "2 Ga–O and 3 Zn–O"}, "trapped_electrons'_Kohn–Sham_level_eV": {"r²SCAN": -0.21, "HSE06": -0.65, "DD-PBE0": -1.49, "HISS": -1.08, "HSE06, relaxed": -0.8}, "formation_energy_eV": {"r²SCAN": 3.29, "HSE06": 3.32, "DD-PBE0": 3.79, "HISS": 3.94, "HSE06, relaxed": 3.38}, "of_which_the_images'_correction_in_r²SCAN_eV": 0.12}, {"charge": "0", "starting_structures": "35, of which 5 gave electrons to the conduction band", "trapped_electrons": {"of_the_highest_filled_level": "In with 4 O has 19% (and gains 0.66 e), Zn with 3 O has 18% (and gains 0.38 e)", "closest_of_those_metals": "In–Zn at 2.66 Å, against 3.63 in the perfect film"}, "film's_change": {"furthest_move": "Zn by 1.44 Å", "move_over_0.5_Å": "6 Zn, 5 O and 1 Ga", "bonds_broken": "6 Zn–O", "bonds_made": "2 Ga–O and 3 Zn–O"}, "atoms_within_3.5_Å_xyz": "Zn 1.35 -0.76 0.46; In -1.18 -1.47 0.06; O 1.04 0.76 1.76; Zn -0.84 1.24 1.69; O -0.34 2.02 -1.23; Ga -0.55 0.54 -2.38; O -2.28 0.01 1.21; O -0.90 -1.45 -2.20; O 2.91 -0.34 -0.62; O 1.15 0.10 -2.97; Zn 1.85 2.34 1.25; O -2.56 0.62 -1.90; O 1.96 -2.46 1.36", "trapped_electrons'_Kohn–Sham_level_eV": {"r²SCAN": -0.17, "HSE06": -0.65, "DD-PBE0": -1.48, "HISS": -1.05, "HSE06, relaxed": -0.81}, "formation_energy_eV": {"r²SCAN": 3.39, "HSE06": 3.21, "DD-PBE0": 3.29, "HISS": 3.58, "HSE06, relaxed": 3.21}}], "level_(+2/0)_from_the_conduction_edge_eV": {"r²SCAN": 0.43, "HSE06": 0.25, "DD-PBE0": -0.15, "HISS": -0.06, "HSE06, relaxed": 0.19}, "stable_charge_at_the_conduction_edge,_before_any_hop": {"r²SCAN": "+2", "HSE06": "+2", "DD-PBE0": "0", "HISS": "0", "HSE06, relaxed": "+2"}, "those_methods_agree_on_it": false, "levels_with_every_charge_at_the_chosen_site_eV": {"(+2/+1)": {"r²SCAN": 0.75, "HSE06": 0.6, "DD-PBE0": 0.21, "HISS": 0.25, "HSE06, relaxed": 0.56}, "(+1/0)": {"r²SCAN": 0.1, "HSE06": -0.11, "DD-PBE0": -0.5, "HISS": -0.36, "HSE06, relaxed": -0.17}}, "correlation_energy_U_there,_the_second_electron's_level_less_the_first's_eV": {"r²SCAN": -0.65, "HSE06": -0.71, "DD-PBE0": -0.71, "HISS": -0.61, "HSE06, relaxed": -0.73}, "notes": ["At charge +2, the film doesn't go back once the defect is undone, but in r²SCAN stays 0.09 eV over where it began.", "At charge +1, in r²SCAN, the highest filled level lies over the conduction edge or within 0.6 eV of it, so in a larger cell the band may take its electrons.", "At charge 0, in r²SCAN, the highest filled level lies over the conduction edge or within 0.3 eV of it, so in a larger cell the band may take its electrons.", "At charge 0, the film doesn't go back once the defect is undone, but in r²SCAN stays 0.12 eV over where it began."], "note_on_the_runs": "A run of rough relaxations has up to four, with the time of all and the steps of the longest.", "run_times": ["rough r²SCAN relaxations of a search, in our DFT code, 40 runs (161 to 162 atoms): 47 to 823 s each on 8 vCPUs (AMD EPYC, Intel Xeon).", "relaxations with a learned potential, and not DFT, 2 runs (161 atoms): 4 to 5 s each on one shared H100.", "r²SCAN relaxation and single point, in our DFT code, 6 runs (161 to 162 atoms): 155 to 437 s each on 8 vCPUs (AMD EPYC).", "single points in HSE06, DD-PBE0, HISS, with the search for lower states, in our DFT code, 4 runs (161 to 162 atoms): 38 to 102 s each on one H200.", "HSE06 relaxation and single point, in our DFT code, 4 runs (161 to 162 atoms): 18 to 60 s each on one H200.", "rough r²SCAN relaxations of a search, in our DFT code, 3 runs (161 atoms): 205 to 336 s each on 4 vCPUs (AMD EPYC).", "the molecule O₂ in each method, in our DFT code (2 atoms): 54 s on one H200.", "r²SCAN force constants by finite differences, in our DFT code (162 atoms): 187 s on 8 vCPUs (AMD EPYC).", "single points in r²SCAN, HSE06, DD-PBE0, HISS, with the search for lower states, in our DFT code (162 atoms): 102 s on one H200.", "single points in HSE06, with the search for lower states, in our DFT code (162 atoms): 33 s on one H200."]}